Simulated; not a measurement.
{"material": "amorphous Hf₀.₈Zn₀.₂O₁.₈ on GaN", "family": "amorphous insulators on GaN and silicon carbide", "design": {"channel": "GaN", "host": "Hf", "guest": "Zn", "share": 0.2, "nitrogen": 0}, "what": "one periodic stack of amorphous Hf₀.₈Zn₀.₂O₁.₈ and GaN(0001), with two interfaces", "formula": "Ga120Hf32Zn8H18N120O81", "method": "Quenched from the melt with the learned potential PET-MAD, and partly relaxed in r²SCAN with the channel's inner planes held. The barriers use this stack's line-up, HSE06 edges for the channel, and dielectric-dependent PBE0 edges for the vibrating glass. The channel is two mirrored halves, whose backs are capped with hydrogen and face each other across a gap.", "check_against_measurements": {"summary": "Barriers for holes were compared with 18 photoemission values from three groups, mostly of simple oxides on GaN. A change of insulator within one group's values was 0.63 eV off, against 1.03 eV for predicting no change, but among the metal oxides alone it was hardly better than predicting no change. Barriers for electrons failed the same check (1.6 eV off, no better than no change), and oxynitrides, the interface's own dipole and the other properties are unchecked.", "properties": {"barrier for holes": {"bar": "missed, with an error in a change of 0.63 eV, where 0.5 was allowed and predicting no change gives 1.03", "least_change_taken_as_resolved": "0.65 eV"}}, "failed": {"barrier for electrons": "an error in a change of 1.63 eV, against a bar of 0.50 and 1.60 for predicting no change"}}, "known_limit": "Against 12 measured cases on GaN and SiC, ten of this method's conduction edges were within about 0.8 eV, as often high as low. MgO's was about 3 eV too low, and that of an oxide of Al and Ti 1.5 eV too high. So a change in the barrier for electrons between insulators was no better than predicting none.", "caveats": ["By our own rule, a cell is partly crystallised if its cations' strongest Bragg peak is over half a perfect crystal's. Glassy ones have 0.15 to 0.4 of it, and some lie between.", "The hybrid's gaps of these glasses can miss those of real films by about 2 eV either way. Silica's is 9.9 eV against a measured 8.9 (Afanas'ev and Stesmans, 2000), and MgO's barriers on GaN are 2.3 eV for holes and 0.1 for electrons, against a measured 1.2 and 2.8 (Supardan and colleagues, 2019)."], "against_photoemission": "This very pair wasn't compared. In the check's HfO₂ on GaN, the barrier for holes is 0.31 eV above the median of 2 series of measurements (whose values span 1.3 eV). This design may miss by another amount.", "quench_ps": 14.4, "partly_crystallised": false, "strongest_bragg_peak_of_the_cations": 0.302, "barriers_ev": {"electrons": 1.793, "holes": 0.936}, "r2scan_gap_at_one_k_point_ev": 2.355, "largest_force_left_ev_angstrom": 0.066, "structure_from_learned_potential": {"lattice_angstrom": [[9.567, 5.524, 0.0], [-9.567, 5.524, 0.0], [0.0, 0.0, 46.385]], "sites_fractional": [["Ga", 0.0006, 0.5022, 0.6063], ["Ga", 0.1693, 0.8353, 0.6042], ["Ga", 0.997, 0.0028, 0.6033], ["Ga", 0.167, 0.335, 0.6042], ["Ga", 0.3362, 0.6694, 0.6047], ["Ga", 0.3324, 0.1678, 0.6046], ["Ga", 0.5008, 0.502, 0.6053], ["Ga", 0.6696, 0.837, 0.6059], ["Ga", 0.5023, 0.0037, 0.6013], ["Ga", 0.6681, 0.338, 0.6017], ["Ga", 0.8364, 0.6687, 0.6055], ["Ga", 0.8276, 0.1707, 0.6073], ["N", 0.1686, 0.6678, 0.5916], ["N", 0.3323, 0.0016, 0.5903], ["N", 0.1657, 0.1687, 0.5907], ["N", 0.3353, 0.5032, 0.5911], ["N", 0.5022, 0.8339, 0.591], ["N", 0.4969, 0.3354, 0.5906], ["N", 0.6693, 0.6684, 0.5919], ["N", 0.8305, 0.0052, 0.5915], ["N", 0.666, 0.1702, 0.5891], ["N", 0.8392, 0.5056, 0.5907], ["N", 0.0018, 0.8349, 0.5912], ["N", 0.9987, 0.3351, 0.5924], ["Ga", 0.1667, 0.6663, 0.5491], ["Ga", 0.3327, 0.0004, 0.5484], ["Ga", 0.1667, 0.167, 0.5488], ["Ga", 0.3339, 0.5004, 0.549], ["Ga", 0.5006, 0.8327, 0.5488], ["Ga", 0.4991, 0.3336, 0.5487], ["Ga", 0.6671, 0.6669, 0.5494], ["Ga", 0.8323, 0.0011, 0.5493], ["Ga", 0.6676, 0.1673, 0.548], ["Ga", 0.8351, 0.5014, 0.5488], ["Ga", 0.0001, 0.8332, 0.549], ["Ga", 0.9991, 0.3332, 0.5497], ["N", 0.0, 0.5, 0.5351], ["N", 0.1667, 0.8333, 0.5351], ["N", 0.0, 0.0, 0.5351], ["N", 0.1667, 0.3333, 0.5351], ["N", 0.3333, 0.6667, 0.5351], ["N", 0.3333, 0.1667, 0.5351], ["N", 0.5, 0.5, 0.5351], ["N", 0.6667, 0.8333, 0.5351], ["N", 0.5, 0.0, 0.5351], ["N", 0.6667, 0.3333, 0.5351], ["N", 0.8333, 0.6667, 0.5351], ["N", 0.8333, 0.1667, 0.5351], ["Ga", 0.0, 0.5, 0.4929], ["Ga", 0.1667, 0.8333, 0.4929], ["Ga", 0.0, 0.0, 0.4929], ["Ga", 0.1667, 0.3333, 0.4929], ["Ga", 0.3333, 0.6667, 0.4929], ["Ga", 0.3333, 0.1667, 0.4929], ["Ga", 0.5, 0.5, 0.4929], ["Ga", 0.6667, 0.8333, 0.4929], ["Ga", 0.5, 0.0, 0.4929], ["Ga", 0.6667, 0.3333, 0.4929], ["Ga", 0.8333, 0.6667, 0.4929], ["Ga", 0.8333, 0.1667, 0.4929], ["N", 0.1667, 0.6667, 0.4791], ["N", 0.3333, 1.0, 0.4791], ["N", 0.1667, 0.1667, 0.4791], ["N", 0.3333, 0.5, 0.4791], ["N", 0.5, 0.8333, 0.4791], ["N", 0.5, 0.3333, 0.4791], ["N", 0.6667, 0.6667, 0.4791], ["N", 0.8333, 1.0, 0.4791], ["N", 0.6667, 0.1667, 0.4791], ["N", 0.8333, 0.5, 0.4791], ["N", 0.0, 0.8333, 0.4791], ["N", 1.0, 0.3333, 0.4791], ["Ga", 0.1667, 0.6667, 0.4369], ["Ga", 0.3333, 1.0, 0.4369], ["Ga", 0.1667, 0.1667, 0.4369], ["Ga", 0.3333, 0.5, 0.4369], ["Ga", 0.5, 0.8333, 0.4369], ["Ga", 0.5, 0.3333, 0.4369], ["Ga", 0.6667, 0.6667, 0.4369], ["Ga", 0.8333, 1.0, 0.4369], ["Ga", 0.6667, 0.1667, 0.4369], ["Ga", 0.8333, 0.5, 0.4369], ["Ga", 0.0, 0.8333, 0.4369], ["Ga", 1.0, 0.3333, 0.4369], ["N", 0.0, 0.5, 0.4231], ["N", 0.1667, 0.8333, 0.4231], ["N", 0.0, 0.0, 0.4231], ["N", 0.1667, 0.3333, 0.4231], ["N", 0.3333, 0.6667, 0.4231], ["N", 0.3333, 0.1667, 0.4231], ["N", 0.5, 0.5, 0.4231], ["N", 0.6667, 0.8333, 0.4231], ["N", 0.5, 0.0, 0.4231], ["N", 0.6667, 0.3333, 0.4231], ["N", 0.8333, 0.6667, 0.4231], ["N", 0.8333, 0.1667, 0.4231], ["Ga", 0.0, 0.5, 0.3809], ["Ga", 0.1667, 0.8333, 0.3809], ["Ga", 0.0, 0.0, 0.3809], ["Ga", 0.1667, 0.3333, 0.3809], ["Ga", 0.3333, 0.6667, 0.3809], ["Ga", 0.3333, 0.1667, 0.3809], ["Ga", 0.5, 0.5, 0.3809], ["Ga", 0.6667, 0.8333, 0.3809], ["Ga", 0.5, 0.0, 0.3809], ["Ga", 0.6667, 0.3333, 0.3809], ["Ga", 0.8333, 0.6667, 0.3809], ["Ga", 0.8333, 0.1667, 0.3809], ["N", 0.1667, 0.6667, 0.3671], ["N", 0.3333, 1.0, 0.3671], ["N", 0.1667, 0.1667, 0.3671], ["N", 0.3333, 0.5, 0.3671], ["N", 0.5, 0.8333, 0.3671], ["N", 0.5, 0.3333, 0.3671], ["N", 0.6667, 0.6667, 0.3671], ["N", 0.8333, 1.0, 0.3671], ["N", 0.6667, 0.1667, 0.3671], ["N", 0.8333, 0.5, 0.3671], ["N", 0.0, 0.8333, 0.3671], ["N", 1.0, 0.3333, 0.3671], ["H", 0.3333, 1.0, 0.3451], ["H", 0.1667, 0.1667, 0.3451], ["H", 0.3333, 0.5, 0.3451], ["H", 0.5, 0.8333, 0.3451], ["H", 0.6667, 0.6667, 0.3451], ["H", 0.6667, 0.1667, 0.3451], ["H", 0.8333, 0.5, 0.3451], ["H", 0.0, 0.8333, 0.3451], ["H", 1.0, 0.3333, 0.3451], ["Ga", 0.9997, 0.4952, 0.0014], ["Ga", 0.1634, 0.8304, 0.9991], ["Ga", 0.993, 0.996, 0.999], ["Ga", 0.1662, 0.3326, 0.0008], ["Ga", 0.3263, 0.6614, 0.0013], ["Ga", 0.3306, 0.165, 0.0004], ["Ga", 0.4981, 0.4962, 0.9991], ["Ga", 0.6622, 0.824, 0.0023], ["Ga", 0.4971, 0.9971, 0.0002], ["Ga", 0.6661, 0.3307, 0.0001], ["Ga", 0.8319, 0.6611, 0.9997], ["Ga", 0.8262, 0.1598, 0.9993], ["N", 0.1616, 0.6655, 0.0147], ["N", 0.3303, 0.9972, 0.0133], ["N", 0.1613, 0.1625, 0.0135], ["N", 0.3335, 0.499, 0.0144], ["N", 0.4956, 0.8297, 0.0135], ["N", 0.4991, 0.3301, 0.0135], ["N", 0.6648, 0.6582, 0.0145], ["N", 0.8292, 0.9959, 0.0141], ["N", 0.6623, 0.1627, 0.0138], ["N", 0.8324, 0.4952, 0.0142], ["N", 0.9979, 0.8313, 0.0127], ["N", 0.9954, 0.3253, 0.0135], ["Ga", 0.166, 0.667, 0.0564], ["Ga", 0.3329, 0.9996, 0.0557], ["Ga", 0.1656, 0.1658, 0.0557], ["Ga", 0.3341, 0.5001, 0.0562], ["Ga", 0.4994, 0.8332, 0.056], ["Ga", 0.5003, 0.3333, 0.0557], ["Ga", 0.6665, 0.6648, 0.0562], ["Ga", 0.8336, 0.0001, 0.056], ["Ga", 0.6664, 0.1663, 0.0559], ["Ga", 0.8331, 0.4995, 0.056], ["Ga", 0.9998, 0.8332, 0.0554], ["Ga", 0.9992, 0.3318, 0.0559], ["N", 0.0, 0.5, 0.0698], ["N", 0.1667, 0.8333, 0.0698], ["N", 0.0, 0.0, 0.0698], ["N", 0.1667, 0.3333, 0.0698], ["N", 0.3333, 0.6667, 0.0698], ["N", 0.3333, 0.1667, 0.0698], ["N", 0.5, 0.5, 0.0698], ["N", 0.6667, 0.8333, 0.0698], ["N", 0.5, 0.0, 0.0698], ["N", 0.6667, 0.3333, 0.0698], ["N", 0.8333, 0.6667, 0.0698], ["N", 0.8333, 0.1667, 0.0698], ["Ga", 0.0, 0.5, 0.112], ["Ga", 0.1667, 0.8333, 0.112], ["Ga", 0.0, 0.0, 0.112], ["Ga", 0.1667, 0.3333, 0.112], ["Ga", 0.3333, 0.6667, 0.112], ["Ga", 0.3333, 0.1667, 0.112], ["Ga", 0.5, 0.5, 0.112], ["Ga", 0.6667, 0.8333, 0.112], ["Ga", 0.5, 0.0, 0.112], ["Ga", 0.6667, 0.3333, 0.112], ["Ga", 0.8333, 0.6667, 0.112], ["Ga", 0.8333, 0.1667, 0.112], ["N", 0.1667, 0.6667, 0.1258], ["N", 0.3333, 1.0, 0.1258], ["N", 0.1667, 0.1667, 0.1258], ["N", 0.3333, 0.5, 0.1258], ["N", 0.5, 0.8333, 0.1258], ["N", 0.5, 0.3333, 0.1258], ["N", 0.6667, 0.6667, 0.1258], ["N", 0.8333, 1.0, 0.1258], ["N", 0.6667, 0.1667, 0.1258], ["N", 0.8333, 0.5, 0.1258], ["N", 0.0, 0.8333, 0.1258], ["N", 1.0, 0.3333, 0.1258], ["Ga", 0.1667, 0.6667, 0.168], ["Ga", 0.3333, 1.0, 0.168], ["Ga", 0.1667, 0.1667, 0.168], ["Ga", 0.3333, 0.5, 0.168], ["Ga", 0.5, 0.8333, 0.168], ["Ga", 0.5, 0.3333, 0.168], ["Ga", 0.6667, 0.6667, 0.168], ["Ga", 0.8333, 1.0, 0.168], ["Ga", 0.6667, 0.1667, 0.168], ["Ga", 0.8333, 0.5, 0.168], ["Ga", 0.0, 0.8333, 0.168], ["Ga", 1.0, 0.3333, 0.168], ["N", 0.0, 0.5, 0.1818], ["N", 0.1667, 0.8333, 0.1818], ["N", 0.0, 0.0, 0.1818], ["N", 0.1667, 0.3333, 0.1818], ["N", 0.3333, 0.6667, 0.1818], ["N", 0.3333, 0.1667, 0.1818], ["N", 0.5, 0.5, 0.1818], ["N", 0.6667, 0.8333, 0.1818], ["N", 0.5, 0.0, 0.1818], ["N", 0.6667, 0.3333, 0.1818], ["N", 0.8333, 0.6667, 0.1818], ["N", 0.8333, 0.1667, 0.1818], ["Ga", 0.0, 0.5, 0.224], ["Ga", 0.1667, 0.8333, 0.224], ["Ga", 0.0, 0.0, 0.224], ["Ga", 0.1667, 0.3333, 0.224], ["Ga", 0.3333, 0.6667, 0.224], ["Ga", 0.3333, 0.1667, 0.224], ["Ga", 0.5, 0.5, 0.224], ["Ga", 0.6667, 0.8333, 0.224], ["Ga", 0.5, 0.0, 0.224], ["Ga", 0.6667, 0.3333, 0.224], ["Ga", 0.8333, 0.6667, 0.224], ["Ga", 0.8333, 0.1667, 0.224], ["N", 0.1667, 0.6667, 0.2378], ["N", 0.3333, 1.0, 0.2378], ["N", 0.1667, 0.1667, 0.2378], ["N", 0.3333, 0.5, 0.2378], ["N", 0.5, 0.8333, 0.2378], ["N", 0.5, 0.3333, 0.2378], ["N", 0.6667, 0.6667, 0.2378], ["N", 0.8333, 1.0, 0.2378], ["N", 0.6667, 0.1667, 0.2378], ["N", 0.8333, 0.5, 0.2378], ["N", 0.0, 0.8333, 0.2378], ["N", 1.0, 0.3333, 0.2378], ["H", 0.3333, 1.0, 0.2598], ["H", 0.1667, 0.1667, 0.2598], ["H", 0.3333, 0.5, 0.2598], ["H", 0.5, 0.8333, 0.2598], ["H", 0.6667, 0.6667, 0.2598], ["H", 0.6667, 0.1667, 0.2598], ["H", 0.8333, 0.5, 0.2598], ["H", 0.0, 0.8333, 0.2598], ["H", 1.0, 0.3333, 0.2598], ["O", 0.8472, 0.6647, 0.6464], ["O", 0.1844, 0.8363, 0.6454], ["O", 0.7832, 0.1189, 0.9601], ["O", 0.0611, 0.3481, 0.7008], ["O", 0.6904, 0.3258, 0.9599], ["O", 0.517, 0.2084, 0.903], ["Hf", 0.8484, 0.8676, 0.6736], ["O", 0.1774, 0.35, 0.9088], ["O", 0.0062, 0.4846, 0.9616], ["O", 0.4517, 0.4618, 0.9033], ["Hf", 0.0899, 0.168, 0.8794], ["O", 0.3485, 0.6003, 0.851], ["Hf", 0.5902, 0.4234, 0.8792], ["O", 0.3667, 0.874, 0.7467], ["O", 0.6553, 0.0069, 0.9113], ["Hf", 0.6124, 0.2053, 0.8355], ["Hf", 0.5156, 0.6753, 0.6735], ["O", 0.5, 0.0065, 0.6412], ["Hf", 0.3237, 0.329, 0.9356], ["Hf", 0.4885, 0.2938, 0.7261], ["Hf", 0.3324, 0.8335, 0.9372], ["O", 0.5876, 0.8222, 0.8565], ["O", 0.5434, 0.1661, 0.7461], ["O", 0.6587, 0.4482, 0.7457], ["O", 0.7127, 0.718, 0.8016], ["O", 0.0286, 0.53, 0.6472], ["O", 0.437, 0.0366, 0.6926], ["O", 0.7133, 0.1579, 0.7017], ["O", 0.5486, 0.2851, 0.8005], ["Hf", 0.2138, 0.6904, 0.7385], ["O", 0.8757, 0.0167, 0.6981], ["O", 0.2877, 0.6613, 0.9625], ["O", 0.3178, 0.1614, 0.6444], ["O", 0.2293, 0.1438, 0.9077], ["O", 0.8171, 0.7887, 0.7483], ["O", 0.6721, 0.7776, 0.909], ["Hf", 0.8528, 0.4892, 0.9366], ["Hf", 0.5419, 0.6641, 0.8227], ["Hf", 0.4869, 0.6568, 0.8876], ["O", 0.7905, 0.1861, 0.6447], ["O", 0.9768, 0.9896, 0.9582], ["O", 0.0703, 0.4368, 0.8001], ["Hf", 0.361, 0.8642, 0.6686], ["O", 0.4853, 0.9947, 0.9587], ["Zn", 0.6661, 0.6351, 0.94], ["O", 0.6678, 0.8019, 0.9635], ["O", 0.8566, 0.2889, 0.7519], ["O", 0.1823, 0.2419, 0.8269], ["Hf", 0.911, 0.3886, 0.873], ["Hf", 0.8492, 0.632, 0.7469], ["O", 0.0187, 0.5508, 0.8463], ["Hf", 0.7135, 0.3164, 0.7719], ["Zn", 0.2102, 0.8977, 0.784], ["Hf", 0.6333, 0.1888, 0.6653], ["O", 0.3374, 0.6682, 0.9115], ["O", 0.0656, 0.715, 0.7575], ["Hf", 0.3647, 0.2814, 0.8016], ["O", 0.3861, 0.4755, 0.8076], ["Hf", 0.1943, 0.434, 0.8302], ["O", 0.9192, 0.0645, 0.9035], ["O", 0.9235, 0.0245, 0.851], ["Hf", 0.0028, 0.6778, 0.6732], ["Zn", 0.158, 0.0086, 0.6605], ["O", 0.2502, 0.5423, 0.7481], ["Hf", 0.1623, 0.4995, 0.9327], ["Zn", 0.6679, 0.5023, 0.6657], ["Zn", 0.9525, 0.2427, 0.7842], ["Zn", 0.1524, 0.0062, 0.9438], ["Hf", 0.5482, 0.9994, 0.7261], ["O", 0.5919, 0.3347, 0.69], ["O", 0.5888, 0.5797, 0.8578], ["O", 0.7305, 0.2023, 0.8034], ["O", 0.1948, 0.3664, 0.9614], ["O", 0.735, 0.5284, 0.9091], ["O", 0.3469, 0.6801, 0.6462], ["O", 0.314, 0.1728, 0.961], ["O", 0.1868, 0.3577, 0.6439], ["O", 0.0475, 0.3219, 0.8615], ["O", 0.3179, 0.2792, 0.7041], ["Hf", 0.7461, 0.8791, 0.776], ["O", 0.7092, 0.9956, 0.7454], ["O", 0.3624, 0.3245, 0.7584], ["O", 0.0276, 0.8629, 0.6866], ["O", 0.1586, 0.0362, 0.8584], ["O", 0.552, 0.8262, 0.7983], ["O", 0.495, 0.8308, 0.6946], ["O", 0.0256, 0.526, 0.9074], ["O", 0.3027, 0.9144, 0.9026], ["O", 0.4926, 0.483, 0.9592], ["O", 0.4979, 0.5056, 0.6462], ["O", 0.6725, 0.822, 0.6458], ["Zn", 0.3387, 0.3271, 0.6636], ["O", 0.0254, 0.8108, 0.8119], ["Hf", 0.8912, 0.1761, 0.7203], ["Hf", 0.7904, 0.9632, 0.9387], ["O", 0.7335, 0.3899, 0.8566], ["O", 0.4477, 0.2598, 0.8515], ["O", 0.1786, 0.8497, 0.9581], ["O", 0.9157, 0.0382, 0.7932], ["O", 0.1876, 0.6883, 0.6939], ["Hf", 0.1647, 0.4856, 0.67], ["Hf", 0.0479, 0.0011, 0.82], ["Hf", 0.0328, 0.6257, 0.8081], ["O", 0.8282, 0.634, 0.9604], ["O", 0.2285, 0.0727, 0.794], ["O", 0.8525, 0.5188, 0.784], ["O", 0.8009, 0.3097, 0.9115], ["O", 0.2428, 0.7558, 0.8017], ["O", 0.9849, 0.9881, 0.6423], ["Hf", 0.7504, 0.9949, 0.8727], ["O", 0.3378, 0.5248, 0.6933], ["O", 0.8948, 0.5893, 0.7077], ["Zn", 0.4234, 0.861, 0.8206], ["O", 0.6704, 0.3539, 0.6404], ["Hf", 0.6337, 0.1599, 0.931], ["Hf", 0.3395, 0.0738, 0.8776], ["Hf", 0.2325, 0.3672, 0.7317], ["O", 0.4423, 0.0149, 0.8444], ["O", 0.754, 0.1668, 0.8599], ["O", 0.6811, 0.6788, 0.6901], ["O", 0.0565, 0.2208, 0.7485]]}, "structure_after_r2scan": {"lattice_angstrom": [[9.567, 5.524, 0.0], [-9.567, 5.524, 0.0], [0.0, 0.0, 46.385]], "sites_fractional": [["Ga", 0.0021, 0.5023, 0.6065], ["Ga", 0.1701, 0.8352, 0.6044], ["Ga", 0.998, 0.0025, 0.6036], ["Ga", 0.1678, 0.3347, 0.6044], ["Ga", 0.3373, 0.6695, 0.605], ["Ga", 0.3334, 0.1678, 0.6049], ["Ga", 0.5017, 0.5021, 0.6056], ["Ga", 0.6705, 0.837, 0.6062], ["Ga", 0.5031, 0.0035, 0.6016], ["Ga", 0.6687, 0.3377, 0.6021], ["Ga", 0.8371, 0.6682, 0.6057], ["Ga", 0.8284, 0.171, 0.6075], ["N", 0.1697, 0.668, 0.5916], ["N", 0.3333, 0.0016, 0.5905], ["N", 0.1667, 0.1685, 0.5908], ["N", 0.3361, 0.5033, 0.5912], ["N", 0.5033, 0.8342, 0.5911], ["N", 0.498, 0.3358, 0.5907], ["N", 0.6702, 0.6687, 0.5921], ["N", 0.8315, 0.0052, 0.5917], ["N", 0.6666, 0.1702, 0.5893], ["N", 0.8399, 0.5052, 0.5909], ["N", 0.0025, 0.8345, 0.5913], ["N", 0.9997, 0.3352, 0.5924], ["Ga", 0.1669, 0.6664, 0.5493], ["Ga", 0.3329, 0.0004, 0.5486], ["Ga", 0.1668, 0.1671, 0.5489], ["Ga", 0.334, 0.5005, 0.5491], ["Ga", 0.5007, 0.8328, 0.5489], ["Ga", 0.4991, 0.3337, 0.5489], ["Ga", 0.6673, 0.6669, 0.5496], ["Ga", 0.8324, 0.0011, 0.5495], ["Ga", 0.6675, 0.1673, 0.5482], ["Ga", 0.8352, 0.5014, 0.549], ["Ga", 0.0001, 0.833, 0.5491], ["Ga", 0.9992, 0.3333, 0.5498], ["N", 0.0, 0.5, 0.5351], ["N", 0.1667, 0.8333, 0.5351], ["N", 0.0, 0.0, 0.5351], ["N", 0.1667, 0.3333, 0.5351], ["N", 0.3333, 0.6667, 0.5351], ["N", 0.3333, 0.1667, 0.5351], ["N", 0.5, 0.5, 0.5351], ["N", 0.6667, 0.8333, 0.5351], ["N", 0.5, 0.0, 0.5351], ["N", 0.6667, 0.3333, 0.5351], ["N", 0.8333, 0.6667, 0.5351], ["N", 0.8333, 0.1667, 0.5351], ["Ga", 0.0, 0.5, 0.4929], ["Ga", 0.1667, 0.8333, 0.4929], ["Ga", 0.0, 0.0, 0.4929], ["Ga", 0.1667, 0.3333, 0.4929], ["Ga", 0.3333, 0.6667, 0.4929], ["Ga", 0.3333, 0.1667, 0.4929], ["Ga", 0.5, 0.5, 0.4929], ["Ga", 0.6667, 0.8333, 0.4929], ["Ga", 0.5, 0.0, 0.4929], ["Ga", 0.6667, 0.3333, 0.4929], ["Ga", 0.8333, 0.6667, 0.4929], ["Ga", 0.8333, 0.1667, 0.4929], ["N", 0.1667, 0.6667, 0.4791], ["N", 0.3333, 1.0, 0.4791], ["N", 0.1667, 0.1667, 0.4791], ["N", 0.3333, 0.5, 0.4791], ["N", 0.5, 0.8333, 0.4791], ["N", 0.5, 0.3333, 0.4791], ["N", 0.6667, 0.6667, 0.4791], ["N", 0.8333, 1.0, 0.4791], ["N", 0.6667, 0.1667, 0.4791], ["N", 0.8333, 0.5, 0.4791], ["N", 0.0, 0.8333, 0.4791], ["N", 1.0, 0.3333, 0.4791], ["Ga", 0.1667, 0.6667, 0.4369], ["Ga", 0.3333, 1.0, 0.4369], ["Ga", 0.1667, 0.1667, 0.4369], ["Ga", 0.3333, 0.5, 0.4369], ["Ga", 0.5, 0.8333, 0.4369], ["Ga", 0.5, 0.3333, 0.4369], ["Ga", 0.6667, 0.6667, 0.4369], ["Ga", 0.8333, 1.0, 0.4369], ["Ga", 0.6667, 0.1667, 0.4369], ["Ga", 0.8333, 0.5, 0.4369], ["Ga", 0.0, 0.8333, 0.4369], ["Ga", 1.0, 0.3333, 0.4369], ["N", 0.0, 0.5, 0.4231], ["N", 0.1667, 0.8333, 0.4231], ["N", 0.0, 0.0, 0.4231], ["N", 0.1667, 0.3333, 0.4231], ["N", 0.3333, 0.6667, 0.4231], ["N", 0.3333, 0.1667, 0.4231], ["N", 0.5, 0.5, 0.4231], ["N", 0.6667, 0.8333, 0.4231], ["N", 0.5, 0.0, 0.4231], ["N", 0.6667, 0.3333, 0.4231], ["N", 0.8333, 0.6667, 0.4231], ["N", 0.8333, 0.1667, 0.4231], ["Ga", 0.0, 0.5, 0.3809], ["Ga", 0.1667, 0.8333, 0.3809], ["Ga", 0.0, 0.0, 0.3809], ["Ga", 0.1667, 0.3333, 0.3809], ["Ga", 0.3333, 0.6667, 0.3809], ["Ga", 0.3333, 0.1667, 0.3809], ["Ga", 0.5, 0.5, 0.3809], ["Ga", 0.6667, 0.8333, 0.3809], ["Ga", 0.5, 0.0, 0.3809], ["Ga", 0.6667, 0.3333, 0.3809], ["Ga", 0.8333, 0.6667, 0.3809], ["Ga", 0.8333, 0.1667, 0.3809], ["N", 0.1667, 0.6667, 0.3671], ["N", 0.3333, 1.0, 0.3671], ["N", 0.1667, 0.1667, 0.3671], ["N", 0.3333, 0.5, 0.3671], ["N", 0.5, 0.8333, 0.3671], ["N", 0.5, 0.3333, 0.3671], ["N", 0.6667, 0.6667, 0.3671], ["N", 0.8333, 1.0, 0.3671], ["N", 0.6667, 0.1667, 0.3671], ["N", 0.8333, 0.5, 0.3671], ["N", 0.0, 0.8333, 0.3671], ["N", 1.0, 0.3333, 0.3671], ["H", 0.3333, 1.0, 0.3451], ["H", 0.1667, 0.1667, 0.3451], ["H", 0.3333, 0.5, 0.3451], ["H", 0.5, 0.8333, 0.3451], ["H", 0.6667, 0.6667, 0.3451], ["H", 0.6667, 0.1667, 0.3451], ["H", 0.8333, 0.5, 0.3451], ["H", 0.0, 0.8333, 0.3451], ["H", 1.0, 0.3333, 0.3451], ["Ga", 0.0015, 0.497, 0.0012], ["Ga", 0.1654, 0.8321, 0.999], ["Ga", 0.9955, 0.9979, 0.999], ["Ga", 0.1685, 0.3343, 0.0005], ["Ga", 0.3282, 0.6632, 0.0012], ["Ga", 0.3327, 0.1671, 0.0004], ["Ga", 0.5, 0.4979, 0.9988], ["Ga", 0.6644, 0.8254, 0.0016], ["Ga", 0.4992, 0.9993, 0.0002], ["Ga", 0.6684, 0.3328, 0.9998], ["Ga", 0.834, 0.6629, 0.9996], ["Ga", 0.828, 0.1614, 0.9994], ["N", 0.1635, 0.6671, 0.0146], ["N", 0.3322, 0.999, 0.0134], ["N", 0.1634, 0.1646, 0.0136], ["N", 0.3356, 0.5009, 0.0143], ["N", 0.4981, 0.8315, 0.0133], ["N", 0.5014, 0.332, 0.0134], ["N", 0.6666, 0.66, 0.0143], ["N", 0.8306, 0.9969, 0.014], ["N", 0.6642, 0.1646, 0.0138], ["N", 0.8344, 0.4968, 0.0142], ["N", 0.9998, 0.833, 0.0128], ["N", 0.9975, 0.3273, 0.0134], ["Ga", 0.166, 0.6672, 0.0562], ["Ga", 0.333, 0.9998, 0.0556], ["Ga", 0.1658, 0.1662, 0.0557], ["Ga", 0.3343, 0.5003, 0.0561], ["Ga", 0.4998, 0.8334, 0.0558], ["Ga", 0.5006, 0.3336, 0.0556], ["Ga", 0.6666, 0.665, 0.056], ["Ga", 0.8336, 0.0001, 0.0558], ["Ga", 0.6665, 0.1666, 0.0558], ["Ga", 0.8333, 0.4997, 0.0559], ["Ga", 0.0001, 0.8334, 0.0553], ["Ga", 0.9995, 0.3321, 0.0557], ["N", 0.0, 0.5, 0.0698], ["N", 0.1667, 0.8333, 0.0698], ["N", 0.0, 0.0, 0.0698], ["N", 0.1667, 0.3333, 0.0698], ["N", 0.3333, 0.6667, 0.0698], ["N", 0.3333, 0.1667, 0.0698], ["N", 0.5, 0.5, 0.0698], ["N", 0.6667, 0.8333, 0.0698], ["N", 0.5, 0.0, 0.0698], ["N", 0.6667, 0.3333, 0.0698], ["N", 0.8333, 0.6667, 0.0698], ["N", 0.8333, 0.1667, 0.0698], ["Ga", 0.0, 0.5, 0.112], ["Ga", 0.1667, 0.8333, 0.112], ["Ga", 0.0, 0.0, 0.112], ["Ga", 0.1667, 0.3333, 0.112], ["Ga", 0.3333, 0.6667, 0.112], ["Ga", 0.3333, 0.1667, 0.112], ["Ga", 0.5, 0.5, 0.112], ["Ga", 0.6667, 0.8333, 0.112], ["Ga", 0.5, 0.0, 0.112], ["Ga", 0.6667, 0.3333, 0.112], ["Ga", 0.8333, 0.6667, 0.112], ["Ga", 0.8333, 0.1667, 0.112], ["N", 0.1667, 0.6667, 0.1258], ["N", 0.3333, 1.0, 0.1258], ["N", 0.1667, 0.1667, 0.1258], ["N", 0.3333, 0.5, 0.1258], ["N", 0.5, 0.8333, 0.1258], ["N", 0.5, 0.3333, 0.1258], ["N", 0.6667, 0.6667, 0.1258], ["N", 0.8333, 1.0, 0.1258], ["N", 0.6667, 0.1667, 0.1258], ["N", 0.8333, 0.5, 0.1258], ["N", 0.0, 0.8333, 0.1258], ["N", 1.0, 0.3333, 0.1258], ["Ga", 0.1667, 0.6667, 0.168], ["Ga", 0.3333, 1.0, 0.168], ["Ga", 0.1667, 0.1667, 0.168], ["Ga", 0.3333, 0.5, 0.168], ["Ga", 0.5, 0.8333, 0.168], ["Ga", 0.5, 0.3333, 0.168], ["Ga", 0.6667, 0.6667, 0.168], ["Ga", 0.8333, 1.0, 0.168], ["Ga", 0.6667, 0.1667, 0.168], ["Ga", 0.8333, 0.5, 0.168], ["Ga", 0.0, 0.8333, 0.168], ["Ga", 1.0, 0.3333, 0.168], ["N", 0.0, 0.5, 0.1818], ["N", 0.1667, 0.8333, 0.1818], ["N", 0.0, 0.0, 0.1818], ["N", 0.1667, 0.3333, 0.1818], ["N", 0.3333, 0.6667, 0.1818], ["N", 0.3333, 0.1667, 0.1818], ["N", 0.5, 0.5, 0.1818], ["N", 0.6667, 0.8333, 0.1818], ["N", 0.5, 0.0, 0.1818], ["N", 0.6667, 0.3333, 0.1818], ["N", 0.8333, 0.6667, 0.1818], ["N", 0.8333, 0.1667, 0.1818], ["Ga", 0.0, 0.5, 0.224], ["Ga", 0.1667, 0.8333, 0.224], ["Ga", 0.0, 0.0, 0.224], ["Ga", 0.1667, 0.3333, 0.224], ["Ga", 0.3333, 0.6667, 0.224], ["Ga", 0.3333, 0.1667, 0.224], ["Ga", 0.5, 0.5, 0.224], ["Ga", 0.6667, 0.8333, 0.224], ["Ga", 0.5, 0.0, 0.224], ["Ga", 0.6667, 0.3333, 0.224], ["Ga", 0.8333, 0.6667, 0.224], ["Ga", 0.8333, 0.1667, 0.224], ["N", 0.1667, 0.6667, 0.2378], ["N", 0.3333, 1.0, 0.2378], ["N", 0.1667, 0.1667, 0.2378], ["N", 0.3333, 0.5, 0.2378], ["N", 0.5, 0.8333, 0.2378], ["N", 0.5, 0.3333, 0.2378], ["N", 0.6667, 0.6667, 0.2378], ["N", 0.8333, 1.0, 0.2378], ["N", 0.6667, 0.1667, 0.2378], ["N", 0.8333, 0.5, 0.2378], ["N", 0.0, 0.8333, 0.2378], ["N", 1.0, 0.3333, 0.2378], ["H", 0.3333, 1.0, 0.2598], ["H", 0.1667, 0.1667, 0.2598], ["H", 0.3333, 0.5, 0.2598], ["H", 0.5, 0.8333, 0.2598], ["H", 0.6667, 0.6667, 0.2598], ["H", 0.6667, 0.1667, 0.2598], ["H", 0.8333, 0.5, 0.2598], ["H", 0.0, 0.8333, 0.2598], ["H", 1.0, 0.3333, 0.2598], ["O", 0.8482, 0.6634, 0.6466], ["O", 0.186, 0.8366, 0.6455], ["O", 0.7881, 0.1229, 0.9603], ["O", 0.0615, 0.3475, 0.7008], ["O", 0.6943, 0.3286, 0.9599], ["O", 0.5194, 0.2162, 0.903], ["Hf", 0.8504, 0.8662, 0.6739], ["O", 0.1823, 0.3539, 0.9087], ["O", 0.0094, 0.4879, 0.9615], ["O", 0.456, 0.4667, 0.9027], ["Hf", 0.0923, 0.1673, 0.879], ["O", 0.3518, 0.6067, 0.8496], ["Hf", 0.5943, 0.4268, 0.8787], ["O", 0.3631, 0.8772, 0.7491], ["O", 0.6594, 0.0129, 0.9115], ["Hf", 0.6207, 0.2039, 0.8358], ["Hf", 0.5168, 0.6753, 0.6739], ["O", 0.5002, 0.0049, 0.6415], ["Hf", 0.328, 0.3325, 0.9352], ["Hf", 0.49, 0.2913, 0.7271], ["Hf", 0.3377, 0.8368, 0.9373], ["O", 0.5861, 0.8261, 0.8551], ["O", 0.5452, 0.1639, 0.7467], ["O", 0.6607, 0.4472, 0.7458], ["O", 0.71, 0.7024, 0.7984], ["O", 0.0313, 0.5298, 0.6471], ["O", 0.435, 0.0328, 0.6932], ["O", 0.711, 0.1514, 0.7019], ["O", 0.5512, 0.2759, 0.8006], ["Hf", 0.2168, 0.6878, 0.7381], ["O", 0.8785, 0.0168, 0.6978], ["O", 0.2923, 0.6646, 0.9624], ["O", 0.3196, 0.161, 0.6446], ["O", 0.2328, 0.1467, 0.9077], ["O", 0.8284, 0.7908, 0.7471], ["O", 0.676, 0.788, 0.9068], ["Hf", 0.8568, 0.4922, 0.9362], ["Hf", 0.5474, 0.6591, 0.8209], ["Hf", 0.4886, 0.659, 0.8864], ["O", 0.7903, 0.1863, 0.6448], ["O", 0.9806, 0.9932, 0.9585], ["O", 0.0769, 0.4287, 0.7996], ["Hf", 0.3607, 0.8628, 0.6688], ["O", 0.4894, 0.9981, 0.9589], ["Zn", 0.6711, 0.6385, 0.9391], ["O", 0.673, 0.8038, 0.9627], ["O", 0.8554, 0.2849, 0.7515], ["O", 0.186, 0.2373, 0.8275], ["Hf", 0.9162, 0.3894, 0.8724], ["Hf", 0.852, 0.629, 0.7474], ["O", 0.018, 0.5469, 0.8451], ["Hf", 0.7186, 0.3177, 0.7725], ["Zn", 0.2734, 0.9215, 0.7832], ["Hf", 0.6324, 0.1864, 0.6656], ["O", 0.3413, 0.6705, 0.9112], ["O", 0.0664, 0.6969, 0.7587], ["Hf", 0.3686, 0.2752, 0.8032], ["O", 0.3895, 0.4696, 0.808], ["Hf", 0.1983, 0.4312, 0.8296], ["O", 0.9233, 0.0679, 0.9037], ["O", 0.9256, 0.0216, 0.8514], ["Hf", 0.0035, 0.6757, 0.6733], ["Zn", 0.1597, 0.009, 0.6612], ["O", 0.257, 0.543, 0.7477], ["Hf", 0.1661, 0.5022, 0.9323], ["Zn", 0.6687, 0.5005, 0.6665], ["Zn", 0.9485, 0.2374, 0.785], ["Zn", 0.1563, 0.0098, 0.9432], ["Hf", 0.55, 0.998, 0.7266], ["O", 0.5933, 0.332, 0.6908], ["O", 0.5946, 0.5849, 0.8574], ["O", 0.7449, 0.2086, 0.8042], ["O", 0.1987, 0.369, 0.9614], ["O", 0.7367, 0.5335, 0.9093], ["O", 0.3502, 0.6813, 0.6463], ["O", 0.3172, 0.1767, 0.9611], ["O", 0.1877, 0.3567, 0.644], ["O", 0.0532, 0.3227, 0.8615], ["O", 0.3194, 0.2777, 0.7045], ["Hf", 0.7494, 0.8737, 0.775], ["O", 0.7094, 0.9906, 0.7453], ["O", 0.3621, 0.3185, 0.7592], ["O", 0.0295, 0.8606, 0.6869], ["O", 0.1606, 0.0331, 0.8591], ["O", 0.5572, 0.8218, 0.7979], ["O", 0.49, 0.8258, 0.6962], ["O", 0.0286, 0.5276, 0.907], ["O", 0.313, 0.9216, 0.9029], ["O", 0.4967, 0.4859, 0.959], ["O", 0.4994, 0.5059, 0.6464], ["O", 0.6731, 0.8228, 0.6461], ["Zn", 0.3422, 0.3272, 0.664], ["O", 0.0125, 0.8033, 0.8146], ["Hf", 0.8944, 0.1766, 0.7202], ["Hf", 0.7955, 0.9697, 0.9386], ["O", 0.7351, 0.3879, 0.8571], ["O", 0.4496, 0.2625, 0.8509], ["O", 0.1837, 0.8529, 0.9581], ["O", 0.9166, 0.0291, 0.7934], ["O", 0.1886, 0.6877, 0.6939], ["Hf", 0.1665, 0.4839, 0.6702], ["Hf", 0.0511, 0.9962, 0.8203], ["Hf", 0.0377, 0.6388, 0.8081], ["O", 0.8327, 0.6362, 0.9605], ["O", 0.2378, 0.0644, 0.7957], ["O", 0.8525, 0.5179, 0.785], ["O", 0.803, 0.3132, 0.9113], ["O", 0.2504, 0.765, 0.8056], ["O", 0.9869, 0.9864, 0.6425], ["Hf", 0.7528, 0.9914, 0.8731], ["O", 0.3395, 0.5226, 0.6932], ["O", 0.8966, 0.5866, 0.7078], ["Zn", 0.4276, 0.8421, 0.8273], ["O", 0.6679, 0.3514, 0.6408], ["Hf", 0.6348, 0.1645, 0.9303], ["Hf", 0.3443, 0.0766, 0.8771], ["Hf", 0.2343, 0.3631, 0.7324], ["O", 0.4502, 0.017, 0.8461], ["O", 0.76, 0.1661, 0.8605], ["O", 0.6817, 0.6786, 0.6905], ["O", 0.0567, 0.2163, 0.7483]]}, "definitions": "The barrier for holes is the channel's valence edge less the insulator's, and that for electrons is the insulator's conduction edge less the channel's. By our own rule, the glass's valence edge passes over one filled level for every 20 anions, which in oxides usually puts it 0.2 to 0.7 eV under the highest, and with nitrogen can put it further. Its conduction edge passes over up to as many empty levels that are spread over fewer than ten atoms.", "run_times": ["r²SCAN and HSE06 on the channel's crystal (4 atoms): 11 s on 16 vCPUs (Intel Xeon).", "melt, quench and vibrations of the glass with PET-MAD, 6 runs (98 atoms): 1,571 to 3,430 s each on 4 vCPUs (AMD EPYC).", "r²SCAN relaxation of the glass in the DFT code, 6 runs (98 atoms): 182 to 268 s each on 16 vCPUs (AMD EPYC, Intel Xeon).", "levels of the glass in the DFT code, once with HSE06 and twice with dielectric-dependent PBE0, 6 runs (98 atoms): 404 to 908 s each on 16 vCPUs (AMD EPYC, Intel Xeon).", "melt and quench of the insulator on the channel with PET-MAD, 10 runs (289 atoms): 1,062 to 3,374 s each on 16 vCPUs (AMD EPYC, Intel Xeon).", "r²SCAN relaxation of the stack in the DFT code, 10 runs (379 atoms): 439 to 1,462 s each on 16 vCPUs (AMD EPYC, Intel Xeon)."]}